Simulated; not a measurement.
{"formula": "Zn2Ge", "space_group": "Fm-3m", "property": "relaxed structure and formation energy", "method": {"name": "r²SCAN", "program": "dft", "known_error": "On alloys and other crystals with few anions or none in our tests, it missed measured formation enthalpies by 0.05 eV per atom and volumes by 1.5% on average. Its competing phases and elements may have used any of our builds. Put on one zero, their energies agreed within 0.13 meV per atom in nine of ten, but about one magnetic run in fifty ended in another state."}, "notes": ["A learned potential took the relaxation's first steps, and DFT finished it. No distortion of lower symmetry was looked for, except any that an order of spins or orbitals brings, so the crystal may be unstable against one.", "The hull is built from a list of measured and predicted phases of these elements, in the same method. Most of those were relaxed by a learned potential and then loosely by DFT, which in a few left the potential's cell as it was.", "The states at the Fermi level are averaged over about 0.1 eV.", "The formation energy is relative to hcp Zn and diamond Ge.", "Our list of phases has no other structure of this formula, so none was compared."], "structure": {"cell": {"a": 5.962}, "sites": [["Zn", "8c", 0.25, 0.25, 0.25], ["Ge", "4a", 0, 0, 0]], "relaxed_in": "r²SCAN", "before_relaxation": {"source": "a calculated one from the Open Quantum Materials Database", "space_group": "Fm-3m", "cell": {"a": 6.06}, "sites": [["Zn", "8c", 0.25, 0.25, 0.25], ["Ge", "4a", 0, 0, 0]]}}, "values": {"formation_energy_eV_per_atom": 0.077, "energy_above_hull_meV_per_atom": 77, "cohesive_energy_eV_per_atom": 2.2, "band_gap_eV": 0.0, "states_at_fermi_level_per_eV_per_atom": 0.17, "unenhanced_sommerfeld_coefficient_mJ_per_K2_per_mol_of_atoms": 0.41, "density_g_per_cm3": 6.37, "volume_Å3_per_atom": 17.66, "magnetic_order": "none", "dimensions_of_bonding": 3, "is_polar": false, "nearest_neighbours_Å": {"Zn–Ge": 2.58}, "neighbours": {"Zn": "4 Ge at 2.58 Å and 6 Zn at 2.98 Å", "Ge": "8 Zn at 2.58 Å [cube]"}, "lowest_mixture_of_other_formulas": [{"formula": "Zn", "share_of_atoms": 0.667}, {"formula": "Ge", "share_of_atoms": 0.333}], "energy_above_that_mixture_meV_per_atom": 77}, "notes_on_the_results": {"notes": ["The relaxed crystal is itself among the listed phases, one built by analogy with a form of Mg₂Ge.", "No lower state came from starting with parallel spins.", "Its electrons could fill whole bands, but these overlap the next by at least 1.98 eV."]}, "run_times": {"relaxation_and_ground_state": ["The learned potential PET-MAD, first guess at the structure, which DFT may not use (3 atoms): 14 s on 4 vCPUs (Intel Xeon).", "r²SCAN single point, 4 runs (3 atoms): from 3 s (6×6×6 k-mesh, spin-polarised) to 4 s (9×9×9 k-mesh, spin-polarised, light settings) on 4 vCPUs (AMD EPYC), summing to 13 s.", "r²SCAN relaxation, 2 runs (3 atoms): 4 s (9×9×9 k-mesh, 5 steps) and 8 s (16×16×16 k-mesh, 4 steps) on 4 vCPUs (AMD EPYC).", "r²SCAN single point with band energies (3 atoms, 1,024 k-points, bands at 145 k-points): 5 s on 4 vCPUs (AMD EPYC).", "Together these used 2.9 vCPU-minutes."]}}